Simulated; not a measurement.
{"formula": "La3Ni4Al2", "space_group": "C2/m", "property": "surface energy and work function", "of": {"face": "(0 1 0)", "termination": "La3Ni4Al2, with La3Ni4Al2 at 2.12 Å beneath it as cut"}, "method": {"name": "r²SCAN on a slab", "program": "dft", "known_error": "In our r²SCAN tests, work functions were 0.2 eV too low on average and up to 0.7 (37 faces of 16 crystals), and five elements' mean surface energies within 21% of measurement; compounds' are untested."}, "notes": ["The slab has no spin, so any moment that Ni would take up at the face is left out.", "The surface stress is rough: in our test on one face of a metal, it went from 0.8 to 1.9 N/m with the mesh and the thickness.", "The slab is bare and stoichiometric. A learned potential (PET-OMat) chose its cut and starting positions, from which r²SCAN relaxed it. A reconstruction may have been missed, and no other thickness was tried."], "structure": {"cell": {"a": 10.344, "b": 4.234, "c": 8.251, "beta": 98.16}, "sites": [["La", "2a", 0, 0, 0], ["La", "4i", 0.3766, 0, 0.6184], ["Ni", "4i", 0.0878, 0, 0.643], ["Ni", "4i", 0.2574, 0, 0.911], ["Al", "4i", 0.3222, 0, 0.2075]], "relaxed_in": "r²SCAN", "starting_structure": "a calculated one from the Alexandria database", "slab": {"atoms": 45, "thickness_A": 10.6, "surface_cell": {"a": 8.25, "b": 10.34, "gamma": 81.8}}}, "values": {"surface_energy_J_per_m2": 1.28, "work_function_eV": 3.22, "tensile_surface_stress_averaged_over_directions_N_per_m": 1.9, "outer_atoms_move_out_from_slab_middle_A": {"La": 0.16, "Al": -0.04, "Ni": {"least": -0.29, "greatest": -0.14}}}, "ground_state": {"method": "r²SCAN", "program": "dft", "energy_above_hull_meV_per_atom": 6, "magnetic_order": "none"}, "notes_on_the_results": {"notes": ["The cut breaks 14.2 La–Ni (3.03 to 3.29 Å), 9.5 La–Al (3.41 to 3.42 Å), 9.5 Ni–Al (2.43 to 2.56 Å), 7.1 La–La (3.70 to 3.86 Å) and 2.4 Ni–Ni (2.59 Å) bonds per nm², for the two new faces together."]}, "run_times": {"this_property": ["The learned potential PET-OMat, first guess at the structure, which DFT may not use (9 atoms): 8 s on 4 vCPUs (Intel Xeon).", "The learned potential PET-OMat, screening and relaxations of candidate slabs, 3 runs (at most 112 atoms): from 42 s (1 face) to 2.6 min (15 faces) on 16 vCPUs, summing to 4.6 min.", "r²SCAN relaxation in a fixed cell, 4 runs (cell with vacuum): from 41 s (18 atoms, 81 k-points, 5 steps) to 1.8 min (27 atoms, 45 k-points, 6 steps) on 16 vCPUs, summing to 5.3 min.", "r²SCAN single point, 8 runs: from 33 s (9 atoms, 1,352 k-points) to 3.7 min (54 atoms, 52 k-points, cell with vacuum) on 16 vCPUs (Intel Xeon), summing to 12 min.", "Together these used 5.8 vCPU-hours.", "These runs were for 4 cuts of its faces together."]}}